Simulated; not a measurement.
{"formula": "Rb3LiCu2F9", "space_group": "P-3m1", "property": "orbital make-up of the electronic states", "method": {"name": "r²SCAN, with Löwdin's projections of the states", "program": "our DFT code", "known_error": "In our tests on 61 crystals, our DFT code and VASP agreed within 0.05 eV on a centre and 1 point on a share nine times in ten, but another choice of orbitals often changes a share by 10 to 60% of itself, and typically moves a centre by 0.1 eV, or by 0.3 for an early metal's d and 0.7 for a metal's p."}, "notes": ["Our DFT code projects the states on free atoms' orbitals, made orthogonal by Löwdin's method, and our own script averages over energy, so counts and shares are approximate.", "A shell's centre is the mean energy of the middle 80% of its filled states, over all its element's atoms, and its marks are the means around their 10% and 90% points. Its count includes its share of the bonds, so a formally empty shell has one too.", "What a shell has below the lowest energy that is counted, as in the 2s bands of N, O and F, is left out, so its count can be short.", "Energies are from the valence-band top, and states are counted down to −12 eV, or −17 for Rb 4p. A shell may have gaps between its marks, so its centre is a mean and needn't be a level. Weight in a distant band can pull a mark far out, and the centre too.", "The shares of the highest filled and the lowest empty state are means over any states that are degenerate with them. Those within 0.3 eV can differ, since a flatter band nearby can outweigh that state.", "The rest of the states lies in shells that aren't named, such as most elements' outer s, or in no orbital, as between the atoms. Most metals' empty p shells aren't projected on, so their neighbours' counts and shares take in part of that weight.", "These states are calculated without spin–orbit coupling, which would split Rb 4p.", "The remaining notes are on the crystal's structure and ground state.", "r²SCAN can choose the wrong magnetic order, or give one to a crystal that really has none."], "caution": "The crystal's structure or ground state is in some doubt; see the notes after the results.", "structure": {"cell": {"a": 5.735, "c": 7.049}, "sites": [["Rb", "1a", 0, 0, 0], ["Rb", "2d", "1/3", "2/3", 0.3441], ["Li", "1b", 0, 0, 0.5], ["Cu", "2d", "1/3", "2/3", 0.8354], ["F", "3e", 0.5, 0, 0], ["F", "6i", 0.1731, 0.8269, 0.6805]], "relaxed_in": "r²SCAN", "starting_structure": "a calculated one from the Alexandria database"}, "values": {"filled_shells": {"Rb 4p": {"electrons_per_atom": 6.0, "centre_eV": -8.02, "lower_mark_eV": -8.3, "upper_mark_eV": -7.0}, "Cu 3d": {"electrons_per_atom": 8.9, "centre_eV": -3.28, "lower_mark_eV": -5.4, "upper_mark_eV": -1.4}, "F 2p": {"electrons_per_atom": 5.7, "centre_eV": -3.06, "lower_mark_eV": -5.3, "upper_mark_eV": -1.7}}, "shares_within_0.3_eV_of_the_valence_band_top_percent": {"Cu 3d": 65, "F 2p": 32, "the rest": 3}, "shares_within_0.3_eV_of_the_conduction_band_bottom_percent": {"Cu 3d": 63, "F 2p": 34, "the rest": 3}, "shares_of_the_highest_filled_state_percent": {"Cu 3d": 63, "F 2p": 34, "the rest": 3}, "shares_of_the_lowest_empty_state_percent": {"Cu 3d": 61, "F 2p": 36, "the rest": 3}}, "ground_state": {"method": "r²SCAN", "program": "our DFT code", "energy_above_hull_meV_per_atom": 16, "magnetic_order": "antiferromagnetic"}, "notes_on_the_results": {"notes": ["The highest energy at which Rb 4p holds most of the states is −7.68 eV, and the next band begins 1.15 eV above that.", "The remaining notes are on the crystal's structure and ground state.", "In its magnetic order, a distortion strains the crystal by up to 0.9% and shifts atoms by up to 0.09 Å, which is averaged out in the structure that is given.", "Without a U, the gap in r²SCAN of a compound with moments on an open d shell can be several times too narrow."]}, "run_times": {"this_property": ["Our DFT code, r²SCAN single point with density of states (30 atoms, 60 k-points, 480-point k-mesh for the density of states, spin-polarised): 1.8 min on 16 vCPUs (AMD EPYC)."]}}